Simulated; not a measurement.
{"formula": "CrI2·2H2O", "space_group": "C2/m", "property": "refractive index and optical absorption", "method": {"name": "r²SCAN+U+rVV10 by independent particles, moved to HSE06's gap, without excitons, local fields, phonons or spin–orbit coupling", "program": "dft", "known_error": "We have no test on magnets, and in our tests on 54 other crystals with direct gaps over 1.2 eV, it missed the refractive index measured below the gap by 3% on average."}, "notes": ["In a magnet one shift for all transitions is crude, and those within an ion's own shell, which colour many such crystals, are missing. Local fields would lower the index and the absorption most for light polarised perpendicular to its chains. If p, d or f levels of I form a band edge, spin–orbit coupling mixes them, which can brighten a weak or forbidden transition, though not one that parity forbids.", "The onsets share the error of HSE06's gap. In our tests on 44 magnetic insulators of 3d metals, HSE06 missed the measured gap, mostly an edge of absorption, by 0.7 eV on average, and was usually too wide.", "Coordinates of k are in the reciprocal axes of the conventional cell.", "The remaining notes are on the crystal's structure and ground state.", "In our tests on oxides, the gap in r²SCAN with a U missed measured ones by 0.5 eV on average, and was about as often too wide as too narrow.", "r²SCAN+U+rVV10 can choose the wrong magnetic order, or give one to a crystal that really has none."], "caution": "The crystal's structure or ground state is in some doubt; see the notes after the results.", "structure": {"cell": {"a": 8.204, "b": 8.887, "c": 4.204, "beta": 96.64}, "sites": [["Cr", "2a", 0, 0, 0], ["O", "4g", 0, 0.2274, 0], ["H", "8j", 0.0752, 0.292, 0.1357], ["I", "4i", 0.2531, 0, 0.5841]], "relaxed_in": "r²SCAN+U+rVV10 (U = 1 eV on Cr)", "starting_structure": "a calculated one from the Alexandria database"}, "values": {"refractive_index_at_long_wavelengths": 1.9, "electronic_permittivity": 3.61, "refractive_index_at_589_nm": 1.98, "refractive_index_at_589_nm_by_polarisation": {"along b": 1.84, "at 17° from c": 2.03, "at 23° from a": 2.06}, "birefringence_at_long_wavelengths": 0.168, "birefringence_at_589_nm": 0.218, "abbe_number": null, "onset_of_direct_absorption_at_1_per_μm_eV": 2.66, "onset_above_band_gap_eV": 0.23, "onset_of_direct_absorption_at_10_per_μm_eV": 4.1, "direct_absorption_at_589_nm_per_μm": 0, "efficiency_of_an_ideal_solar_cell_0.5_μm_thick_by_direct_absorption_percent": 7.8}, "ground_state": {"method": "r²SCAN+U+rVV10", "program": "dft", "energy_above_hull_meV_per_atom": 12, "magnetic_order": "ferromagnetic"}, "notes_on_the_results": {"notes": ["Every transition is moved up by 1.27 eV, which makes the least direct gap 2.59 eV, as in HSE06. The band gap in HSE06 is 2.43 eV, and without phonons nothing is absorbed between the two.", "The transition across r²SCAN+U+rVV10's least direct gap, at the zone-boundary point k = (0, 1, 0), is forbidden or nearly so: its Kane energy 2|p|²/m is under 0.01 eV. The first transition at that point whose mean Kane energy is 1 eV or more lies 1.53 eV higher.", "The polarisations' onsets lie close together: their spread, from where one reaches 1 per μm to where all do, is 0.06 eV.", "Up to 10 eV, the mean ε₂, smoothed by 0.1 eV, has peaks of 0.84 at 2.9 eV, 1.1 at 4.2 eV, 1.4 at 5.3 eV and 4.7 at 8.6 eV.", "The mean index rises by 0.1148 from 656 to 486 nm, for an Abbe number of 8.5, which doesn't count, since the crystal absorbs at or near those wavelengths.", "Sunlight (AM1.5G) offers 7.0 mA/cm² above the band gap of 2.43 eV, of which a film 500 nm thick on a mirror, with no reflection at its front, absorbs 4.0 by direct transitions. With only the radiative loss of a perfect absorber with that gap, a film's efficiency would be 7.8%.", "The remaining notes are on the crystal's structure and ground state.", "The crystal's relaxation moved far from the starting structure."]}, "run_times": {"this_property": ["HSE06 single point with band energies (9 atoms, 54 k-points, bands at 9 k-points, spin-polarised): 16 s on 16 vCPUs (AMD EPYC).", "r²SCAN+U+rVV10 single point with independent-particle optics (9 atoms, 320 k-points, 80-point k-mesh for the optics, 71 bands, k·p interpolation between the k-points, spin-polarised): 35 s on 16 vCPUs (Intel Xeon).", "r²SCAN+U+rVV10 single point with independent-particle optics (9 atoms, 320 k-points, 1 k-point for the optics, 18 empty bands, spin-polarised): 33 s on 16 vCPUs (Intel Xeon).", "Together these used 22 vCPU-minutes."]}}